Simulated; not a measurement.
{"formula": "Se2O5", "space_group": "P2_1/c", "property": "shifts of the vibrations at Γ with pressure", "method": {"name": "harmonic modes at Γ, from force constants by displacements in r²SCAN+rVV10, in cells with 2% less and more volume, with the shape and atoms relaxed", "program": "The DFT code, with our own scripts for the modes and their slopes", "known_error": "In our tests on 14 insulators without moments, half of 62 measured slopes, all under 10 cm⁻¹ per GPa, were met within 0.4, and nine in ten within 1.1."}, "notes": ["A Grüneisen parameter is −d ln ν/d ln V, and a slope is that times the frequency over the bulk modulus, both at zero pressure and 0 K.", "Under 50 cm⁻¹ neither a Grüneisen parameter nor a slope counts as a value, since a small error in the forces can change them much.", "In our tests, two codes' Grüneisen parameters differed by up to 0.15 for lines above 170 cm⁻¹, and mostly by up to 0.4 for those from 90 to 150, and none under 90 was compared. For a line near 90 cm⁻¹ that pressure softens fast, they were −5.9 and −4.4.", "Polar modes are taken at their transverse frequencies.", "The cell's angles change too, so the axes' changes needn't add up to the volume's.", "The remaining notes are on the crystal's structure and ground state.", "The gap in r²SCAN+rVV10 is typically 20 to 30% too narrow, by our tests."], "caution": "Some of these results are doubtful; see the notes after them.", "values": {"highest_mode_slope_cm-1_per_GPa": -3.4, "highest_mode_gruneisen_parameter": -0.07, "least_gruneisen_parameter_of_modes_from_50_cm-1": -0.21, "modes": [{"frequency_cm-1": 19, "symmetry": "Bg", "allowed_in": "Raman", "gruneisen_parameter": null, "slope_cm-1_per_GPa": null, "kinetic_energy_and_motion": "O 72%, Se 28%"}, {"frequency_cm-1": 27, "symmetry": "Ag", "allowed_in": "Raman", "gruneisen_parameter": null, "slope_cm-1_per_GPa": null, "kinetic_energy_and_motion": "Se 64%, O 36%"}, {"frequency_cm-1": 37, "symmetry": "Bg", "allowed_in": "Raman", "gruneisen_parameter": null, "slope_cm-1_per_GPa": null, "kinetic_energy_and_motion": "Se 66%, O 34%"}, {"frequency_cm-1": 40, "symmetry": "Bu", "allowed_in": "infrared", "gruneisen_parameter": null, "slope_cm-1_per_GPa": null, "kinetic_energy_and_motion": "O 71%, Se 29%"}, {"frequency_cm-1": 51, "symmetry": "Au", "allowed_in": "infrared", "gruneisen_parameter": 1.9, "slope_cm-1_per_GPa": 4.5, "kinetic_energy_and_motion": "Se 56%, O 44%"}, {"frequency_cm-1": 68, "symmetry": "Ag", "allowed_in": "Raman", "gruneisen_parameter": 0.9, "slope_cm-1_per_GPa": 2.8, "kinetic_energy_and_motion": "Se 53%, O 47%"}, {"frequency_cm-1": 72, "symmetry": "Ag", "allowed_in": "Raman", "gruneisen_parameter": 0.8, "slope_cm-1_per_GPa": 2.8, "kinetic_energy_and_motion": "Se 69%, O 31%"}, {"frequency_cm-1": 78, "symmetry": "Bg", "allowed_in": "Raman", "gruneisen_parameter": 2.0, "slope_cm-1_per_GPa": 7.4, "kinetic_energy_and_motion": "Se 51%, O 49%"}, {"frequency_cm-1": 84, "symmetry": "Au", "allowed_in": "infrared", "gruneisen_parameter": 0.5, "slope_cm-1_per_GPa": 2.1, "kinetic_energy_and_motion": "O 56%, Se 44%"}, {"frequency_cm-1": 94, "symmetry": "Au", "allowed_in": "infrared", "gruneisen_parameter": 1.2, "slope_cm-1_per_GPa": 5.5, "kinetic_energy_and_motion": "Se 69%, O 31%"}, {"frequency_cm-1": 94, "symmetry": "Bu", "allowed_in": "infrared", "gruneisen_parameter": 0.1, "slope_cm-1_per_GPa": 0.5, "kinetic_energy_and_motion": "O 57%, Se 43%"}, {"frequency_cm-1": 97, "symmetry": "Ag", "allowed_in": "Raman", "gruneisen_parameter": 1.3, "slope_cm-1_per_GPa": 5.8, "kinetic_energy_and_motion": "Se 73%, O 27%"}, {"frequency_cm-1": 97, "symmetry": "Bg", "allowed_in": "Raman", "gruneisen_parameter": 0.2, "slope_cm-1_per_GPa": 1.1, "kinetic_energy_and_motion": "O 58%, Se 42%"}, {"frequency_cm-1": 102, "symmetry": "Bg", "allowed_in": "Raman", "gruneisen_parameter": 1.6, "slope_cm-1_per_GPa": 7.5, "kinetic_energy_and_motion": "Se 67%, O 33%"}, {"frequency_cm-1": 102, "symmetry": "Bu", "allowed_in": "infrared", "gruneisen_parameter": 0.5, "slope_cm-1_per_GPa": 2.4, "kinetic_energy_and_motion": "O 59%, Se 41%"}, {"frequency_cm-1": 116, "symmetry": "Ag", "allowed_in": "Raman", "gruneisen_parameter": 0.7, "slope_cm-1_per_GPa": 3.6, "kinetic_energy_and_motion": "O 63%, Se 37%"}, {"frequency_cm-1": 125, "symmetry": "Ag", "allowed_in": "Raman", "gruneisen_parameter": 1.0, "slope_cm-1_per_GPa": 6.0, "kinetic_energy_and_motion": "O 67%, Se 33%"}, {"frequency_cm-1": 125, "symmetry": "Au", "allowed_in": "infrared", "gruneisen_parameter": 0.5, "slope_cm-1_per_GPa": 2.7, "kinetic_energy_and_motion": "O 58%, Se 42%"}, {"frequency_cm-1": 129, "symmetry": "Bu", "allowed_in": "infrared", "gruneisen_parameter": 1.0, "slope_cm-1_per_GPa": 6.0, "kinetic_energy_and_motion": "O 52%, Se 48%"}, {"frequency_cm-1": 130, "symmetry": "Au", "allowed_in": "infrared", "gruneisen_parameter": 0.9, "slope_cm-1_per_GPa": 5.3, "kinetic_energy_and_motion": "O 67%, Se 33%"}, {"frequency_cm-1": 131, "symmetry": "Bg", "allowed_in": "Raman", "gruneisen_parameter": 0.9, "slope_cm-1_per_GPa": 5.4, "kinetic_energy_and_motion": "O 60%, Se 40%"}, {"frequency_cm-1": 145, "symmetry": "Bu", "allowed_in": "infrared", "gruneisen_parameter": 1.0, "slope_cm-1_per_GPa": 6.5, "kinetic_energy_and_motion": "O 74%, Se 26%"}, {"frequency_cm-1": 161, "symmetry": "Bg", "allowed_in": "Raman", "gruneisen_parameter": 0.9, "slope_cm-1_per_GPa": 6.6, "kinetic_energy_and_motion": "O 65%, Se 35%"}, {"frequency_cm-1": 170, "symmetry": "Ag", "allowed_in": "Raman", "gruneisen_parameter": 0.71, "slope_cm-1_per_GPa": 5.7, "kinetic_energy_and_motion": "O 89%"}, {"frequency_cm-1": 172, "symmetry": "Au", "allowed_in": "infrared", "gruneisen_parameter": 0.76, "slope_cm-1_per_GPa": 6.1, "kinetic_energy_and_motion": "O 83%, Se 17%"}, {"frequency_cm-1": 208, "symmetry": "Ag", "allowed_in": "Raman", "gruneisen_parameter": 0.57, "slope_cm-1_per_GPa": 5.6, "kinetic_energy_and_motion": "O 70%, Se 30%"}, {"frequency_cm-1": 212, "symmetry": "Au", "allowed_in": "infrared", "gruneisen_parameter": 0.8, "slope_cm-1_per_GPa": 7.9, "kinetic_energy_and_motion": "O 72%, Se 28%"}, {"frequency_cm-1": 217, "symmetry": "Bu", "allowed_in": "infrared", "gruneisen_parameter": 0.17, "slope_cm-1_per_GPa": 1.7, "kinetic_energy_and_motion": "O 73%, Se 27%"}, {"frequency_cm-1": 231, "symmetry": "Au", "allowed_in": "infrared", "gruneisen_parameter": 0.58, "slope_cm-1_per_GPa": 6.2, "kinetic_energy_and_motion": "O 86%"}, {"frequency_cm-1": 231, "symmetry": "Bg", "allowed_in": "Raman", "gruneisen_parameter": 0.96, "slope_cm-1_per_GPa": 10.4, "kinetic_energy_and_motion": "O 95%"}, {"frequency_cm-1": 233, "symmetry": "Ag", "allowed_in": "Raman", "gruneisen_parameter": -0.1, "slope_cm-1_per_GPa": -1.1, "kinetic_energy_and_motion": "O 78%, Se 22%"}, {"frequency_cm-1": 239, "symmetry": "Bu", "allowed_in": "infrared", "gruneisen_parameter": 0.38, "slope_cm-1_per_GPa": 4.2, "kinetic_energy_and_motion": "O 73%, Se 27%"}, {"frequency_cm-1": 242, "symmetry": "Bu", "allowed_in": "infrared", "gruneisen_parameter": -0.01, "slope_cm-1_per_GPa": -0.1, "kinetic_energy_and_motion": "O 78%, Se 22%"}, {"frequency_cm-1": 243, "symmetry": "Bg", "allowed_in": "Raman", "gruneisen_parameter": 0.18, "slope_cm-1_per_GPa": 2.1, "kinetic_energy_and_motion": "O 66%, Se 34%"}, {"frequency_cm-1": 243, "symmetry": "Ag", "allowed_in": "Raman", "gruneisen_parameter": 0.88, "slope_cm-1_per_GPa": 10.0, "kinetic_energy_and_motion": "O 92%"}, {"frequency_cm-1": 251, "symmetry": "Bg", "allowed_in": "Raman", "gruneisen_parameter": 0.4, "slope_cm-1_per_GPa": 4.7, "kinetic_energy_and_motion": "O 77%, Se 23%"}, {"frequency_cm-1": 251, "symmetry": "Au", "allowed_in": "infrared", "gruneisen_parameter": 0.44, "slope_cm-1_per_GPa": 5.2, "kinetic_energy_and_motion": "O 78%, Se 22%"}, {"frequency_cm-1": 265, "symmetry": "Bu", "allowed_in": "infrared", "gruneisen_parameter": -0.21, "slope_cm-1_per_GPa": -2.6, "kinetic_energy_and_motion": "O 75%, Se 25%"}, {"frequency_cm-1": 276, "symmetry": "Au", "allowed_in": "infrared", "gruneisen_parameter": 0.05, "slope_cm-1_per_GPa": 0.6, "kinetic_energy_and_motion": "O 89%"}, {"frequency_cm-1": 278, "symmetry": "Ag", "allowed_in": "Raman", "gruneisen_parameter": 0.0, "slope_cm-1_per_GPa": 0.0, "kinetic_energy_and_motion": "O 84%, Se 16%"}, {"frequency_cm-1": 281, "symmetry": "Ag", "allowed_in": "Raman", "gruneisen_parameter": 0.15, "slope_cm-1_per_GPa": 2.0, "kinetic_energy_and_motion": "O 91%"}, {"frequency_cm-1": 306, "symmetry": "Au", "allowed_in": "infrared", "gruneisen_parameter": 0.33, "slope_cm-1_per_GPa": 4.7, "kinetic_energy_and_motion": "O 78%, Se 22%"}, {"frequency_cm-1": 311, "symmetry": "Bg", "allowed_in": "Raman", "gruneisen_parameter": 0.34, "slope_cm-1_per_GPa": 5.0, "kinetic_energy_and_motion": "O 87%"}, {"frequency_cm-1": 313, "symmetry": "Bu", "allowed_in": "infrared", "gruneisen_parameter": 0.31, "slope_cm-1_per_GPa": 4.5, "kinetic_energy_and_motion": "O 90%"}, {"frequency_cm-1": 328, "symmetry": "Bg", "allowed_in": "Raman", "gruneisen_parameter": 0.25, "slope_cm-1_per_GPa": 3.8, "kinetic_energy_and_motion": "O 66%, Se 34%"}, {"frequency_cm-1": 365, "symmetry": "Bg", "allowed_in": "Raman", "gruneisen_parameter": 0.02, "slope_cm-1_per_GPa": 0.4, "kinetic_energy_and_motion": "O 70%, Se 30%"}, {"frequency_cm-1": 371, "symmetry": "Au", "allowed_in": "infrared", "gruneisen_parameter": 0.07, "slope_cm-1_per_GPa": 1.3, "kinetic_energy_and_motion": "O 60%, Se 40%"}, {"frequency_cm-1": 375, "symmetry": "Bu", "allowed_in": "infrared", "gruneisen_parameter": 0.08, "slope_cm-1_per_GPa": 1.4, "kinetic_energy_and_motion": "O 58%, Se 42%"}, {"frequency_cm-1": 377, "symmetry": "Ag", "allowed_in": "Raman", "gruneisen_parameter": 0.09, "slope_cm-1_per_GPa": 1.6, "kinetic_energy_and_motion": "O 60%, Se 40%"}, {"frequency_cm-1": 393, "symmetry": "Bu", "allowed_in": "infrared", "gruneisen_parameter": 0.06, "slope_cm-1_per_GPa": 1.1, "kinetic_energy_and_motion": "O 68%, Se 32%"}, {"frequency_cm-1": 398, "symmetry": "Ag", "allowed_in": "Raman", "gruneisen_parameter": 0.11, "slope_cm-1_per_GPa": 2.0, "kinetic_energy_and_motion": "O 61%, Se 39%"}, {"frequency_cm-1": 400, "symmetry": "Bg", "allowed_in": "Raman", "gruneisen_parameter": 0.12, "slope_cm-1_per_GPa": 2.1, "kinetic_energy_and_motion": "O 68%, Se 32%"}, {"frequency_cm-1": 402, "symmetry": "Au", "allowed_in": "infrared", "gruneisen_parameter": 0.17, "slope_cm-1_per_GPa": 3.2, "kinetic_energy_and_motion": "O 61%, Se 39%"}, {"frequency_cm-1": 452, "symmetry": "Bu", "allowed_in": "infrared", "gruneisen_parameter": 0.24, "slope_cm-1_per_GPa": 5.0, "kinetic_energy_and_motion": "O 96%; stretches Se–O"}, {"frequency_cm-1": 459, "symmetry": "Bg", "allowed_in": "Raman", "gruneisen_parameter": 0.28, "slope_cm-1_per_GPa": 6.0, "kinetic_energy_and_motion": "O 93%; stretches Se–O"}, {"frequency_cm-1": 472, "symmetry": "Ag", "allowed_in": "Raman", "gruneisen_parameter": 0.19, "slope_cm-1_per_GPa": 4.1, "kinetic_energy_and_motion": "O 94%; stretches Se–O"}, {"frequency_cm-1": 473, "symmetry": "Ag", "allowed_in": "Raman", "gruneisen_parameter": 0.13, "slope_cm-1_per_GPa": 2.9, "kinetic_energy_and_motion": "O 91%; stretches Se–O"}, {"frequency_cm-1": 473, "symmetry": "Au", "allowed_in": "infrared", "gruneisen_parameter": 0.26, "slope_cm-1_per_GPa": 5.8, "kinetic_energy_and_motion": "O 92%; stretches Se–O"}, {"frequency_cm-1": 479, "symmetry": "Au", "allowed_in": "infrared", "gruneisen_parameter": 0.09, "slope_cm-1_per_GPa": 1.9, "kinetic_energy_and_motion": "O 90%; stretches Se–O"}, {"frequency_cm-1": 507, "symmetry": "Bu", "allowed_in": "infrared", "gruneisen_parameter": 0.01, "slope_cm-1_per_GPa": 0.2, "kinetic_energy_and_motion": "O 85%; stretches Se–O"}, {"frequency_cm-1": 512, "symmetry": "Bg", "allowed_in": "Raman", "gruneisen_parameter": 0.01, "slope_cm-1_per_GPa": 0.3, "kinetic_energy_and_motion": "O 84%, Se 16%; stretches Se–O"}, {"frequency_cm-1": 609, "symmetry": "Ag", "allowed_in": "Raman", "gruneisen_parameter": 0.62, "slope_cm-1_per_GPa": 17.5, "kinetic_energy_and_motion": "O 81%, Se 19%; stretches Se–O"}, {"frequency_cm-1": 609, "symmetry": "Au", "allowed_in": "infrared", "gruneisen_parameter": 0.61, "slope_cm-1_per_GPa": 17.4, "kinetic_energy_and_motion": "O 81%, Se 19%; stretches Se–O"}, {"frequency_cm-1": 668, "symmetry": "Bu", "allowed_in": "infrared", "gruneisen_parameter": 0.43, "slope_cm-1_per_GPa": 13.5, "kinetic_energy_and_motion": "O 87%; stretches Se–O"}, {"frequency_cm-1": 677, "symmetry": "Bg", "allowed_in": "Raman", "gruneisen_parameter": 0.35, "slope_cm-1_per_GPa": 10.9, "kinetic_energy_and_motion": "O 85%; stretches Se–O"}, {"frequency_cm-1": 699, "symmetry": "Bu", "allowed_in": "infrared", "gruneisen_parameter": 0.34, "slope_cm-1_per_GPa": 11.2, "kinetic_energy_and_motion": "O 84%, Se 16%; stretches Se–O"}, {"frequency_cm-1": 702, "symmetry": "Ag", "allowed_in": "Raman", "gruneisen_parameter": 0.37, "slope_cm-1_per_GPa": 12.0, "kinetic_energy_and_motion": "O 88%; stretches Se–O"}, {"frequency_cm-1": 723, "symmetry": "Au", "allowed_in": "infrared", "gruneisen_parameter": 0.38, "slope_cm-1_per_GPa": 12.8, "kinetic_energy_and_motion": "O 90%; stretches Se–O"}, {"frequency_cm-1": 758, "symmetry": "Bg", "allowed_in": "Raman", "gruneisen_parameter": 0.45, "slope_cm-1_per_GPa": 15.8, "kinetic_energy_and_motion": "O 88%; stretches Se–O"}, {"frequency_cm-1": 904, "symmetry": "Bu", "allowed_in": "infrared", "gruneisen_parameter": -0.12, "slope_cm-1_per_GPa": -5.1, "kinetic_energy_and_motion": "O 91%; stretches Se–O"}, {"frequency_cm-1": 905, "symmetry": "Ag", "allowed_in": "Raman", "gruneisen_parameter": -0.12, "slope_cm-1_per_GPa": -4.9, "kinetic_energy_and_motion": "O 91%; stretches Se–O"}, {"frequency_cm-1": 915, "symmetry": "Au", "allowed_in": "infrared", "gruneisen_parameter": -0.08, "slope_cm-1_per_GPa": -3.6, "kinetic_energy_and_motion": "O 89%; stretches Se–O"}, {"frequency_cm-1": 919, "symmetry": "Bg", "allowed_in": "Raman", "gruneisen_parameter": -0.07, "slope_cm-1_per_GPa": -2.8, "kinetic_energy_and_motion": "O 88%; stretches Se–O"}, {"frequency_cm-1": 952, "symmetry": "Ag", "allowed_in": "Raman", "gruneisen_parameter": -0.2, "slope_cm-1_per_GPa": -8.9, "kinetic_energy_and_motion": "O 76%, Se 24%; stretches Se–O"}, {"frequency_cm-1": 953, "symmetry": "Bg", "allowed_in": "Raman", "gruneisen_parameter": -0.2, "slope_cm-1_per_GPa": -8.9, "kinetic_energy_and_motion": "O 76%, Se 24%; stretches Se–O"}, {"frequency_cm-1": 954, "symmetry": "Bu", "allowed_in": "infrared", "gruneisen_parameter": -0.15, "slope_cm-1_per_GPa": -6.7, "kinetic_energy_and_motion": "O 77%, Se 23%; stretches Se–O"}, {"frequency_cm-1": 969, "symmetry": "Au", "allowed_in": "infrared", "gruneisen_parameter": -0.13, "slope_cm-1_per_GPa": -5.9, "kinetic_energy_and_motion": "O 77%, Se 23%; stretches Se–O"}, {"frequency_cm-1": 997, "symmetry": "Ag", "allowed_in": "Raman", "gruneisen_parameter": -0.08, "slope_cm-1_per_GPa": -3.9, "kinetic_energy_and_motion": "O 84%, Se 16%; stretches Se–O"}, {"frequency_cm-1": 999, "symmetry": "Bg", "allowed_in": "Raman", "gruneisen_parameter": -0.09, "slope_cm-1_per_GPa": -4.0, "kinetic_energy_and_motion": "O 83%, Se 17%; stretches Se–O"}, {"frequency_cm-1": 999, "symmetry": "Au", "allowed_in": "infrared", "gruneisen_parameter": -0.07, "slope_cm-1_per_GPa": -3.5, "kinetic_energy_and_motion": "O 83%, Se 17%; stretches Se–O"}, {"frequency_cm-1": 1002, "symmetry": "Bu", "allowed_in": "infrared", "gruneisen_parameter": -0.07, "slope_cm-1_per_GPa": -3.4, "kinetic_energy_and_motion": "O 83%, Se 17%; stretches Se–O"}], "bulk_modulus_GPa": 21, "percent_change_of_axes_for_1_percent_of_volume": {"a": 0.53, "b": 0.2, "c": 0.27}}, "structure": {"cell": {"a": 4.494, "b": 6.956, "c": 13.59, "beta": 92.37}, "sites": [["Se", "4e", 0.0015, 0.2033, 0.1291], ["Se", "4e", 0.1483, 0.2483, 0.8618], ["O", "4e", 0.2082, 0.6098, 0.8777], ["O", "4e", 0.2073, 0.154, 0.0384], ["O", "4e", 0.2062, 0.7567, 0.6408], ["O", "4e", 0.2332, 0.5167, 0.3446], ["O", "4e", 0.2476, 0.2103, 0.2294]], "relaxed_in": "r²SCAN+rVV10", "starting_structure": "a measured one from the Crystallography Open Database"}, "ground_state": {"method": "r²SCAN+rVV10", "program": "dft", "energy_above_hull_meV_per_atom": 81, "magnetic_order": "none"}, "notes_on_the_results": {"notes": ["The lowest frequency is too near zero to tell whether the crystal would distort, since for such a vibration a real one under 20 cm⁻¹ can't be told from an imaginary one.", "In its harmonic spectrum, by frozen waves, a mode at Γ or on the zone's boundary is too soft, beside the calculation's noise, to be sure of its frequency or that it's real.", "The remaining notes are on the crystal's structure and ground state.", "Learned potentials relaxed some other structures of this formula and put them higher, and DFT didn't calculate them, so one may still be lower."]}, "run_times": {"this_property": ["r²SCAN+rVV10 relaxation in a fixed cell, 9 runs (28 atoms, 96 k-points): from 21 s (2 steps) to 61 s (8 steps) on 16 vCPUs (AMD EPYC), summing to 5.8 min.", "r²SCAN+rVV10 finite-difference Γ-point phonons with their ground state, 3 runs (28 atoms, 24 k-points): 4.0 to 5.1 min each on 16 vCPUs (AMD EPYC), summing to 13 min.", "Together these used 5.1 vCPU-hours."]}}